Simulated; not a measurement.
{"formula": "MgTi2O5", "space_group": "C2/c", "property": "large polarons", "method": {"name": "r²SCAN, by Fröhlich's model and Feynman's solution of it, from the band masses, the Born charges and the vibrations at Γ", "program": "dft", "known_error": "In our tests on six simple semiconductors and halides, the electrons' coupling lay within 20% of the value that follows from measurements in five (listed by Devreese, arXiv:cond-mat/0004497) and was half of it in CuCl (whose measured phonon we took from memory), and holes, edges of d or f bands and compounds of Pb, Bi or Po weren't tested."}, "notes": ["Masses are in electron masses, at the polar phonons' energy from each band edge, and α is the Fröhlich coupling. The model leaves out short-range forces, which can trap a carrier whatever its α.", "Here k is in the reciprocal vectors of the cell that is given.", "The remaining notes are on the crystal's structure and ground state.", "In a wide-gap oxide of Ti, V, Nb, Ta, Mo or W, the gap in r²SCAN is typically 0 to 15% below the measured edge of absorption, by our tests."], "structure": {"cell": {"a": 10.004, "b": 5.124, "c": 7, "beta": 110.33}, "sites": [["Mg", "4a", 0, 0, 0], ["Ti", "8f", 0.1343, 0.4843, 0.2216], ["O", "4e", 0, 0.2171, 0.25], ["O", "8f", 0.0864, 0.3518, 0.9458], ["O", "8f", 0.1942, 0.173, 0.6638]], "relaxed_in": "r²SCAN", "starting_structure": "a calculated one from the Open Quantum Materials Database"}, "values": {"electron_frohlich_coupling": 3.67, "electron_polaron_binding_meV": 334, "electron_polaron_mass_m_e": 8.7, "hole_frohlich_coupling": 3.71, "hole_polaron_binding_meV": 339, "hole_polaron_mass_m_e": 7.7, "mean_longitudinal_polar_phonon_meV": 87}, "ground_state": {"method": "r²SCAN", "program": "dft", "energy_above_hull_meV_per_atom": 23, "magnetic_order": "none"}, "notes_on_the_results": {"notes": ["ε∞ is 5.12 and ε₀ is 33.5, and 1/ε∞ − 1/ε₀, as a mean over directions, is 0.164. The longitudinal polar modes that screen most lie between 58 and 108 meV.", "Electrons, at the zone-boundary point k = (0.5, 0.5, −0.5): the conductivity mass is 3.1, and α uses ⟨√m⟩² = 3.1. Summed over the polar modes, α is 3.67, and with a mean phonon of 87 meV the length √(ħ/2mω) is 3.8 Å. The polaron is bound by 334 meV, and its mass is 8.7. With the band's anisotropy, the coupling adds to the polaron's mass, to first order, as α = 4.60 would in a round band. By direction and band, the masses run from about 1.2 to 11 or more, so one mass stands for them only roughly. So heavy a carrier, with so short a length, may really be a small polaron, which this model doesn't describe. Many carriers would lie further from the edge than the band was followed, so the conductivity mass and the polaron's mass are rough. The band is no ellipsoid, and by a rough estimate its warping could change the polaron's mass by a tenth to a fifth.", "Holes, at a point near k = (0.89, 0, −0.6): the conductivity mass is 3.2, and α uses ⟨√m⟩² = 3.2. Summed over the polar modes, α is 3.71, and with a mean phonon of 87 meV the length √(ħ/2mω) is 3.7 Å. The polaron is bound by 339 meV, and its mass is 7.7. So heavy a carrier, with so short a length, may really be a small polaron, which this model doesn't describe. The band is no ellipsoid, and by a rough estimate its warping could change the polaron's mass by a tenth to a fifth. Another valley at a point near k = (0, 0.26, 0), 0.11 eV further from the gap, is left out.", "Each band within 0.12 eV of an edge is calculated out to 0.4 Å⁻¹ from it, and interpolated smoothly between the calculated directions. The conductivity mass is from the carriers' mean squared speed in those bands, by Boltzmann's weights. Their kT is set to two fifths of the phonons' energy, so that a parabolic band's current would be carried at that energy.", "For the coupling and the range of masses, a band is taken as a parabola in each direction, which understates α and the polaron's mass where it flattens further out. Where it doesn't reach the phonons' energy, the parabola is fitted where it comes nearest to that, and is rough. In the coupling, a split-off band counts by its Boltzmann factor at 300 K, or is left out if it's over 0.04 eV away and flat in some direction. A polaron's mass is the conductivity mass times the factor that Feynman's whole solution gives for the ellipsoid that best fits its band.", "The remaining notes are on the crystal's structure and ground state.", "The crystal lies 23 meV per atom above another structure of this formula, one from the Materials Project in space group Cmcm."]}, "run_times": {"this_property": ["r²SCAN DFPT Γ-point phonons, permittivity and Born charges with their ground state (16 atoms, 72 k-points, further k-points of its own for the field's response): 29 s on 16 vCPUs (AMD EPYC).", "r²SCAN single point with band energies, 2 runs (16 atoms, 72 k-points): 6 s (bands at 189 k-points) and 8 s (bands at 196 k-points) on 16 vCPUs (AMD EPYC).", "r²SCAN single point with band energies, 3 runs (16 atoms, 72 k-points): from 8 s (bands at 8 k-points) to 11 s (bands at 15 k-points) on 4 vCPUs (AMD EPYC), summing to 27 s.", "Together these used 13 vCPU-minutes."]}}